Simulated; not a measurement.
{"formula": "NaCl", "space_group": "Pm-3m", "property": "effective masses", "method": {"name": "r²SCAN without spin–orbit coupling or phonons, as the bare bands' conductivity masses, averaged over each edge's carriers at 300 K", "program": "The DFT code and BoltzTraP2 26.3.1", "known_error": "In our tests against HSE06 with spin–orbit coupling, r²SCAN's mean masses were 8% off for the electrons of 12 semiconductors and 13% off for the holes of nine, which were mostly too light."}, "notes": ["The distance to the next band is the least at one k-point, among the states within 0.1 eV of the edge.", "The remaining notes are on the crystal's structure and ground state.", "A real form can lie above another if it is made at high pressure or temperature. DFT can also misrank two forms, as r²SCAN puts rutile above anatase, and hcp Co above bcc.", "The gap of a halide in r²SCAN is typically 25 to 35% too narrow, by our tests."], "values": {"electron_mass_mₑ": 0.39, "electron_density_of_states_mass_mₑ": 0.38, "effective_density_of_conduction_states_at_300_K_per_cm3": 6e+18, "conduction_bottom_at": "Γ", "distance_to_the_next_conduction_band_eV": 4.16, "hole_mass_mₑ": 1.3, "hole_density_of_states_mass_mₑ": 4.5, "effective_density_of_valence_states_at_300_K_per_cm3": 2.4e+20, "valence_top_at": "M", "distance_to_the_next_valence_band_eV": 1.69}, "structure": {"cell": {"a": 3.461}, "sites": [["Na", "1a", 0, 0, 0], ["Cl", "1b", 0.5, 0.5, 0.5]], "relaxed_in": "r²SCAN", "starting_structure": "a calculated one from the Materials Project"}, "ground_state": {"method": "r²SCAN", "program": "dft", "energy_above_hull_meV_per_atom": 160, "magnetic_order": "none"}, "notes_on_the_results": {"notes": ["The remaining notes are on the crystal's structure and ground state.", "The crystal lies 160 meV per atom above another structure of this formula, a measured one (COD 4300180) in space group Fm-3m."]}, "run_times": {"this_property": ["r²SCAN single point with band energies, 6 runs (2 atoms, 256 k-points): from 6 s (bands at 11 k-points) to 9 s (bands at 320 k-points) on 4 vCPUs (Intel Xeon), summing to 44 s.", "BoltzTraP2, band interpolation and Boltzmann transport (2 atoms, 3 bands, 492 irreducible k-points): 56 s on 4 vCPUs (AMD EPYC).", "Together these used 6.7 vCPU-minutes."]}}